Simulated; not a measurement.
{"film": "amorphous Al₂SiO₅", "guest": "Cr", "charge": "+2", "method": "Plane-wave PAW DFT in our DFT code, at Γ, in fixed periodic cells with one added atom of the guest. Many starts were proposed by a learned potential, and r²SCAN found every structure here, with a cutoff of 330 eV, coarse grids and a held total spin. Energies are single points at those structures, with a free spin and the program's search for lower electronic states, in r²SCAN, r²SCAN+rVV10 and PBEsol at 570 eV, and in HSE06 and DD-PBE0 at 510 eV. (The cutoffs are smooth, and the program's warnings quote their upper ends, 10% higher.) Another method may prefer another site, spin or path than r²SCAN's. DD-PBE0 is PBE0 with 1/ε∞ of exact exchange, here 0.39. A full shell with a wide gap was tested for a magnetic state only in r²SCAN. There is no spin–orbit coupling, and no thermal or zero-point term. A cell's highest filled and lowest empty Kohn–Sham levels are given where they lie at the guest, shifted for its images, which can put them outside the gap.", "cells": "The film is modelled by 6 periodic cells, with no surface, which were chosen from 8 for a low energy, a wide gap and few dangling bonds. First the learned potential PET-MAD-S 1.6 quenched them from the melt at a median rate of about 70 K/ps, with springs to keep hot anions from pairing. r²SCAN, in an earlier build of our DFT code, then aged each by keeping whichever of over 100 local disturbances lowered it, and r²SCAN+rVV10 relaxed it to zero stress. This record uses 2 of them.", "check_against_measurements": "This film and charge haven't been checked. In the method's main check, which it missed, singly charged ions' barriers in SiO₂ and As₂Se₃ were about a quarter too low. Six looser comparisons were from 56% too low to 31% too high, and four disputed or doubtful measurements were missed by factors of 2 to 9.", "known_errors": "Cells' barriers scatter by a median 21% of their mean. A missed chain leaves a barrier too high, and a missed site too low. Searched twice as hard from another seed, 11 barriers under 2.8 eV moved by a mean of 7% (37% at worst). Higher ones are usually too high: 11 moved by a mean of 12% (39% at worst), mostly downwards. The RPA, at r²SCAN's structures, differed from 113 full shells' barriers by a mean of 4%, and VASP's r²SCAN from 14 barriers by 1%. In cells four times as large, 9 barriers at charge +1 moved by a mean of 1.4%, and 3 other saddles weren't found again. Real films have rarer and deeper traps, and other defects, than a few small cells do.", "film_alone": {"atoms_in_a_cell": {"Al": 28, "O": 70, "Si": 14}, "density_g_per_cm3": 2.85, "r²SCAN_permittivity_at_Γ_as_a_median_of_three_cells": {"static": 6.53, "optical": 2.55}, "gap_at_Γ_eV": {"r²SCAN": 4.64, "r²SCAN+rVV10": 4.55, "PBEsol": 3.92, "HSE06": 5.75, "DD-PBE0": 7.94}}, "definitions": "A cell's barrier is the highest top on the lowest chain of hops found that takes the guest from its lowest site to a site at least 10 Å away, and counts from the lowest site. The search, in r²SCAN, pulled the guest from the low sites in many directions, ran elastic bands between some of them, converged the saddles that mattered, and relaxed to both sides of each. The other methods were run only at the first site and r²SCAN's one or two highest tops, so they can miss their own highest. It's that atom's own barrier, with no field and no other defect. The charge is the whole cell's, and the barrier has no correction for its images. The film's strain energy is that of its atoms as they stand, with the guest taken away, over the untouched film. Its lasting change compares the last site with the first, each emptied and relaxed. Two of the film's atoms count as bonded up to 0.33 Å over their covalent radii's sum, unless both are Si, Ge, B or P and they share two or more N, O or C neighbours. A bond is listed as broken or made only if their distance also changes by over 0.5 Å, and a metal's contacts with metals, Si or Ge aren't listed.", "this_charge's_mean_energy_over_the_stablest_at_mid-gap_eV": {"r²SCAN": 0.0, "HSE06": 0.0}, "mean_barrier_eV": {"r²SCAN": 2.31, "r²SCAN+rVV10": 2.33, "PBEsol": 2.25, "HSE06": 2.3, "DD-PBE0": 2.34}, "methods_spread_percent_of_r²SCAN's": 4, "methods_agree_on_the_cells'_order": true, "rates": {"about": "log₁₀ of the rate a second of such a move, from each method's mean barrier, with an assumed prefactor of 10¹³ a second, no field, and the film and the charge unchanged. An error of 0.2 eV is 1.5 powers of ten at 400 °C.", "100 °C": {"r²SCAN": -18.2, "r²SCAN+rVV10": -18.5, "PBEsol": -17.4, "HSE06": -18.1, "DD-PBE0": -18.6, "r²SCAN's_slowest_and_fastest_cells": [-21.7, -14.8]}, "400 °C": {"r²SCAN": -4.3, "r²SCAN+rVV10": -4.4, "PBEsol": -3.8, "HSE06": -4.2, "DD-PBE0": -4.5, "r²SCAN's_slowest_and_fastest_cells": [-6.2, -2.4]}}, "by_cell": {"cell 1": {"search": "6 paths that a learned potential proposed, 245 pulls and 14 bands met 104 sites and 30 converged saddles, in 8,265 force calls, of which the last 3,875 gained little or nothing.", "barrier_eV": {"r²SCAN": 2.06, "r²SCAN+rVV10": 2.08, "PBEsol": 2.02, "HSE06": 2.04, "DD-PBE0": 2.0}, "r²SCAN": {"lowest_site": {"film's_bonds_changed": {"broken": {"Al–O": 3}, "made": {"Al–O": 2, "Si–O": 1}}, "neighbours_Å": "O 2.00, O 2.06, O 2.09, O 2.17", "guest's_Bader_charge_e": 1.5, "cell's_moment_μB": 4.0, "guest's_Hirshfeld_moment_μB": 3.7, "highest_filled_level": {"over_the_film's_valence_edge_eV": 0.31, "share_on_the_guest": 0.87}, "lowest_empty_level": {"over_the_film's_valence_edge_eV": 2.57, "share_on_the_guest": 0.75}, "film's_strain_energy_eV": 2.0, "atoms_within_3.6_Å_of_the_guest_xyz": "O -0.27 1.47 -1.32; O 0.55 -1.69 1.03; O 1.79 0.07 -1.08; O -1.37 1.39 0.93; Si 1.32 1.39 -1.86; O -0.71 -1.29 -2.39; O 0.98 2.14 1.98; Si -2.52 0.66 1.80; Al 0.75 -1.35 2.83; Al -1.24 3.00 0.06; Si 1.93 -2.61 0.90; O -0.10 0.18 3.42; O -2.25 -0.83 2.46; O -2.23 -2.63 0.26; O 2.17 -0.15 2.76; O 3.13 -1.58 0.49"}, "highest_top": {"distance_from_the_lowest_site_Å": 8.7, "film's_bonds_changed_since_then": {"broken": {"Al–O": 3, "Si–O": 1}, "made": {"Al–O": 4}}, "neighbours_Å": "O 1.99, O 2.11, O 2.24, O 2.29, O 2.32, O 2.38", "guest's_Bader_charge_e": 1.44, "cell's_moment_μB": 4.0, "guest's_Hirshfeld_moment_μB": 3.6, "highest_filled_level": {"over_the_film's_valence_edge_eV": 1.17, "share_on_the_guest": 0.78}, "lowest_empty_level": {"over_the_film's_valence_edge_eV": 2.61, "share_on_the_guest": 0.74}, "film's_strain_energy_eV": 3.25, "atoms_within_3.6_Å_of_the_guest_xyz": "O 1.26 -1.48 0.42; O -1.21 -1.37 -1.06; O -1.26 1.83 0.28; O -0.41 0.82 -2.09; O 2.00 1.10 0.40; O 0.08 -0.36 2.35; Al 1.86 -0.31 1.60; Si -0.62 -0.75 -2.43; Al -0.87 2.35 -1.37; O -1.70 -2.25 1.37; Si -0.57 -1.87 2.48; Al -2.61 -1.85 -0.11; O 0.79 -1.42 -2.85; O 0.79 3.03 -1.03; Si -1.14 2.71 1.67; Al 3.46 0.42 -0.83"}, "hops": [{"top_eV": 1.09, "neighbours_at_the_top_Å": "O 2.00, O 2.06, O 2.13, O 2.22", "next_site_eV": 0.36, "neighbours_there_Å": "O 2.00, O 2.07, O 2.11, O 2.20", "guest_moves_Å": 0.0, "film's_largest_move_Å": 1.6}, {"top_eV": 1.71, "neighbours_at_the_top_Å": "O 1.96, O 2.00, O 2.13, O 2.34, O 2.42, O 2.65", "next_site_eV": 0.62, "neighbours_there_Å": "O 2.01, O 2.09, O 2.10, O 2.26, O 2.27", "guest_moves_Å": 4.4, "film's_largest_move_Å": 0.7, "lesser_sites_passed": 2}, {"top_eV": 1.49, "neighbours_at_the_top_Å": "O 2.00, O 2.02, O 2.11", "next_site_eV": 0.8, "neighbours_there_Å": "O 1.93, O 2.08, O 2.10, O 2.21", "guest_moves_Å": 2.3, "film's_largest_move_Å": 0.6, "lesser_sites_passed": 1}, {"top_eV": 1.55, "neighbours_at_the_top_Å": "O 1.98, O 2.00, O 2.00, O 2.41, O 2.44", "next_site_eV": 0.27, "neighbours_there_Å": "O 1.91, O 2.07, O 2.07, O 2.13, O 2.64", "guest_moves_Å": 3.3, "film's_largest_move_Å": 0.9, "lesser_sites_passed": 3}, {"top_eV": 2.06, "neighbours_at_the_top_Å": "O 1.99, O 2.11, O 2.24, O 2.29, O 2.32, O 2.38", "next_site_eV": 1.44, "neighbours_there_Å": "O 2.02, O 2.08, O 2.08, O 2.08, O 2.57", "guest_moves_Å": 3.1, "film's_largest_move_Å": 0.7, "lesser_sites_passed": 2}, {"top_eV": 1.8, "neighbours_at_the_top_Å": "O 1.98, O 2.11, O 2.22, O 2.29, O 2.52", "next_site_eV": 0.79, "neighbours_there_Å": "O 2.01, O 2.06, O 2.07, O 2.18", "guest_moves_Å": 2.7, "film's_largest_move_Å": 0.6, "lesser_sites_passed": 1}], "film's_bonds_changed_at_the_end": {"broken": {"Al–O": 4}, "made": {"Al–O": 3}}, "lasting_change_in_the_film_eV": 0.15}}, "cell 2": {"search": "11 paths that a learned potential proposed, 216 pulls (6 of them drawing together atoms of the film that had lost a bond) and 4 bands met 106 sites and 38 converged saddles, in 7,882 force calls, of which the last 3,621 gained little or nothing.", "barrier_eV": {"r²SCAN": 2.57, "r²SCAN+rVV10": 2.57, "PBEsol": 2.48, "HSE06": 2.57, "DD-PBE0": 2.67}, "r²SCAN": {"lowest_site": {"film's_bonds_changed": {"broken": {"Al–O": 4, "Si–O": 1}, "made": {"Al–O": 2, "Si–O": 1}}, "neighbours_Å": "O 2.00, O 2.06, O 2.14, O 2.18, O 2.39", "guest's_Bader_charge_e": 1.51, "cell's_moment_μB": 4.0, "guest's_Hirshfeld_moment_μB": 3.67, "highest_filled_level": {"over_the_film's_valence_edge_eV": 0.43, "share_on_the_guest": 0.83}, "lowest_empty_level": {"over_the_film's_valence_edge_eV": 2.68, "share_on_the_guest": 0.77}, "film's_strain_energy_eV": 1.84, "atoms_within_3.6_Å_of_the_guest_xyz": "O -0.61 1.89 -0.18; O 1.12 0.04 -1.73; O 0.90 -1.92 0.28; O -1.05 0.61 1.81; O -0.96 -1.36 -1.71; Si -1.01 2.21 1.39; Si 0.32 -1.07 -2.65; Al 2.45 -1.29 0.86; O 2.94 0.25 0.18; O -2.18 -1.98 0.60; Si -2.38 -1.81 -0.99; Si -1.42 -0.26 3.16; Al -1.02 2.99 -1.49; O 2.24 -0.87 2.55; Si 0.42 -3.48 0.16; O -0.49 -1.55 3.15; Al 2.77 0.55 -2.21"}, "highest_top": {"distance_from_the_lowest_site_Å": 9.4, "film's_bonds_changed_since_then": {"broken": {"Al–O": 5, "Si–O": 1}, "made": {"Al–O": 4, "Si–O": 1}}, "neighbours_Å": "O 1.91, O 2.02, O 2.06", "guest's_Bader_charge_e": 1.43, "cell's_moment_μB": 4.0, "guest's_Hirshfeld_moment_μB": 3.69, "highest_filled_level": {"over_the_film's_valence_edge_eV": -0.35, "share_on_the_guest": 0.86}, "lowest_empty_level": {"over_the_film's_valence_edge_eV": 1.42, "share_on_the_guest": 0.7}, "film's_strain_energy_eV": 2.5, "atoms_within_3.6_Å_of_the_guest_xyz": "O -0.46 0.11 1.85; O 1.26 0.03 -1.58; O 1.80 0.72 0.68; Si 2.19 1.23 -0.86; Al 1.14 0.61 2.38; O -1.15 2.45 -0.19; Si 0.30 -0.25 -2.90; Al -2.20 -0.07 2.05; O -0.69 1.02 -2.84; O -0.51 -1.61 -2.65; O -3.08 0.40 0.55; O 1.45 2.65 -1.06; Al -1.16 2.43 -1.93; O -2.58 -1.72 1.53; Al -3.27 -1.30 -0.19; O -2.93 -0.66 -1.93"}, "hops": [{"top_eV": 1.75, "neighbours_at_the_top_Å": "O 2.07, O 2.18, O 2.19, O 2.38", "next_site_eV": 1.32, "neighbours_there_Å": "O 1.96, O 2.01, O 2.01, O 2.04", "guest_moves_Å": 4.7, "film's_largest_move_Å": 1.0, "lesser_sites_passed": 7}, {"top_eV": 1.87, "neighbours_at_the_top_Å": "O 1.95, O 2.01, O 2.01, O 2.04", "next_site_eV": 1.07, "neighbours_there_Å": "O 1.95, O 2.01, O 2.01, O 2.04", "guest_moves_Å": 0.1, "film's_largest_move_Å": 1.1}, {"top_eV": 2.51, "neighbours_at_the_top_Å": "O 2.01, O 2.10, O 2.24, O 2.28, O 2.46, O 2.52", "next_site_eV": 2.03, "neighbours_there_Å": "O 1.97, O 1.99, O 2.01, O 2.05", "guest_moves_Å": 3.5, "film's_largest_move_Å": 0.9, "lesser_sites_passed": 4}, {"top_eV": 2.49, "neighbours_at_the_top_Å": "O 2.01, O 2.03, O 2.04, O 2.37", "next_site_eV": 0.68, "neighbours_there_Å": "O 2.01, O 2.03, O 2.05, O 2.11", "guest_moves_Å": 3.3, "film's_largest_move_Å": 0.9, "lesser_sites_passed": 1}, {"top_eV": 2.27, "top_is": "the highest point of a pull or a band, as no saddle converged", "neighbours_at_the_top_Å": "O 2.04, O 2.15, O 2.16, O 2.16, Si 2.42", "next_site_eV": 1.35, "neighbours_there_Å": "O 1.99, O 2.10, O 2.12, O 2.22", "guest_moves_Å": 2.0, "film's_largest_move_Å": 0.7, "lesser_sites_passed": 1}, {"top_eV": 2.57, "neighbours_at_the_top_Å": "O 1.91, O 2.02, O 2.06", "next_site_eV": 2.05, "neighbours_there_Å": "O 1.96, O 2.11, O 2.14, O 2.18, O 2.49", "guest_moves_Å": 2.4, "film's_largest_move_Å": 0.4, "lesser_sites_passed": 1}], "film's_bonds_changed_at_the_end": {"broken": {"Al–O": 5, "Si–O": 1}, "made": {"Al–O": 4, "Si–O": 1}}, "lasting_change_in_the_film_eV": 0.14}}}, "run_times": ["further relaxations at one charge, in r²SCAN at the searches' cutoff, in our DFT code, 2 runs (113 atoms): 111 to 114 s each on one H100.", "a stretch of the search for hops, in r²SCAN at the searches' cutoff, in our DFT code, 4 runs (113 atoms): 643 to 863 s each on one H100.", "searches for saddles and their ends with a learned potential, and not DFT, 4 runs (113 atoms): 227 to 378 s each on one shared H100.", "saddles from proposed paths, in r²SCAN at the searches' cutoff, in our DFT code, 2 runs (113 atoms): 190 to 239 s each on one H100.", "bands that could complete a lower chain, in r²SCAN at the searches' cutoff, in our DFT code (113 atoms): 77 s on one H100.", "single points in r²SCAN, with the search for lower states, in our DFT code, 8 runs (112 to 113 atoms): 84 to 808 s each on 8 vCPUs (AMD EPYC 9755).", "single points in r²SCAN, then r²SCAN+rVV10, then PBEsol, with the search for lower states, in our DFT code, 5 runs (113 atoms): 229 to 348 s each on 8 vCPUs (AMD EPYC 9755).", "single points in HSE06, then DD-PBE0, with the search for lower states, in our DFT code, 5 runs (113 atoms): 28 to 34 s each on one H100.", "relaxations of the film with the guest taken out, in r²SCAN at the searches' cutoff, in our DFT code, 2 runs (112 atoms): 349 to 380 s each on 4 vCPUs (AMD EPYC 9755)."]}